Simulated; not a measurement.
{"formula": "Fe2CoPd3", "space_group": "Cmmm", "property": "orbital make-up of the electronic states", "method": {"name": "r²SCAN, with Löwdin's projections of the states", "program": "our DFT code", "known_error": "In our tests on 61 crystals, our DFT code and VASP agreed within 0.05 eV on a centre and 1 point on a share nine times in ten, but another choice of orbitals often changes a share by 10 to 60% of itself, and typically moves a centre by 0.1 eV, or by 0.3 for an early metal's d and 0.7 for a metal's p."}, "notes": ["Our DFT code projects the states on free atoms' orbitals, made orthogonal by Löwdin's method, and our own script averages over energy, so counts and shares are approximate.", "A shell's centre is the mean energy of the middle 80% of its filled states, over all its element's atoms, and its marks are the means around their 10% and 90% points. Its count includes its share of the bonds, so a formally empty shell has one too.", "Energies are from the Fermi level, and states are counted down to −12 eV. A shell may have gaps between its marks, so its centre is a mean and needn't be a level. Weight in a distant band can pull a mark far out, and the centre too.", "Densities of states are of both spins, and are converged to about 5%, except beside narrow peaks and in dips. Those at the Fermi level are averaged over about 0.1 eV, so beside a steep edge they take in its tail.", "The rest of the states lies in shells that aren't named, such as most elements' outer s, or in no orbital, as between the atoms. Most metals' empty p shells aren't projected on, so their neighbours' counts and shares take in part of that weight.", "The remaining notes are on the crystal's structure and ground state.", "r²SCAN puts the magnetic metals Cr, Fe and Co too low in energy beside many of their compounds, so one that has been made can seem unstable, most of all where that element is among its competing phases.", "r²SCAN can give a metal moments that are too large, or that the real one lacks, and can choose the wrong order."], "values": {"filled_shells": {"Fe 3d": {"electrons_per_atom": 6.5, "centre_eV": -3.61, "lower_mark_eV": -5.5, "upper_mark_eV": -1.0}, "Co 3d": {"electrons_per_atom": 7.7, "centre_eV": -2.64, "lower_mark_eV": -4.8, "upper_mark_eV": -0.8}, "Pd 4d": {"electrons_per_atom": 9.3, "centre_eV": -3.61, "lower_mark_eV": -5.6, "upper_mark_eV": -1.7}}, "states_at_the_fermi_level_per_eV_per_atom": 0.61, "mean_states_per_eV_per_atom_in_ranges_from_the_fermi_level": {"−1.5 to 0 eV": 0.76, "−0.3 to 0 eV": 0.48, "0 to 0.3 eV": 0.81, "0 to 1.5 eV": 1.03}, "shares_at_the_fermi_level_percent": {"Fe 3d": 44, "Co 3d": 19, "Pd 4d": 18, "the rest": 18}, "states_at_the_fermi_level_per_eV_per_atom_of_its_element": {"Fe 3d": 0.82, "Co 3d": 0.7, "Pd 4d": 0.23}}, "structure": {"cell": {"a": 3.771, "b": 11.561, "c": 3.728}, "sites": [["Fe", "4i", 0, 0.3391, 0], ["Co", "2a", 0, 0, 0], ["Pd", "2c", 0.5, 0, 0.5], ["Pd", "4j", 0, 0.1669, 0.5]], "relaxed_in": "r²SCAN", "starting_structure": "a calculated one from the Alexandria database"}, "ground_state": {"method": "r²SCAN", "program": "our DFT code", "energy_above_hull_meV_per_atom": 93, "magnetic_order": "ferromagnetic"}, "notes_on_the_results": {"notes": ["Within 1.5 eV of the Fermi level the density of states, per eV and atom and averaged over about 0.1 eV, is highest (1.41) at +1.30 eV. Within 1.5 eV of the Fermi level it is lowest (0.46) at −0.25 eV."]}, "run_times": {"this_property": ["Our DFT code, r²SCAN single point with density of states (6 atoms, 10×10×10 k-mesh, 18×18×18 k-mesh for the density of states, spin-polarised): 73 s on 16 vCPUs (AMD EPYC)."]}}